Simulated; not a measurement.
{"formula": "Zn(H2PO2)2·H2O", "space_group": "P2_1/c", "property": "orbital make-up of the electronic states", "method": {"name": "r²SCAN, with Löwdin's projections of the states", "program": "our DFT code", "known_error": "In our tests on 61 crystals, our DFT code and VASP agreed within 0.05 eV on a centre and 1 point on a share nine times in ten, but another choice of orbitals often changes a share by 10 to 60% of itself, and typically moves a centre by 0.1 eV, or by 0.3 for an early metal's d and 0.7 for a metal's p."}, "notes": ["Our DFT code projects the states on free atoms' orbitals, made orthogonal by Löwdin's method, and our own script averages over energy, so counts and shares are approximate.", "A shell's centre is the mean energy of the middle 80% of its filled states, over all its element's atoms, and its marks are the means around their 10% and 90% points. Its count includes its share of the bonds, so a formally empty shell has one too.", "What a shell has below the lowest energy that is counted, as in the 2s bands of N, O and F, is left out, so its count can be short.", "In our tests against measurement (in arXiv:1505.05245 and arXiv:2007.11150), r²SCAN put the d states of Zn and Cd 1.6 to 3.2 eV too high.", "Energies are from the valence-band top, and states are counted down to −12 eV, or −17 for Zn 3d. A shell may have gaps between its marks, so its centre is a mean and needn't be a level. Weight in a distant band can pull a mark far out, and the centre too.", "The shares of the highest filled and the lowest empty state are means over any states that are degenerate with them. Those within 0.3 eV can differ, since a flatter band nearby can outweigh that state.", "The remaining notes are on the crystal's structure and ground state.", "The gap in r²SCAN is typically 20 to 30% too narrow, by our tests."], "caution": "Some of these results are doubtful; see the notes after them.", "values": {"filled_shells": {"Zn 3d": {"electrons_per_atom": 10.0, "centre_eV": -3.5, "lower_mark_eV": -5.1, "upper_mark_eV": -1.5}, "H 1s": {"electrons_per_atom": 0.8, "centre_eV": -4.52, "lower_mark_eV": -8.9, "upper_mark_eV": -0.5}, "P 3p": {"electrons_per_atom": 1.9, "centre_eV": -5.07, "lower_mark_eV": -7.6, "upper_mark_eV": -2.7}, "O 2p": {"electrons_per_atom": 5.1, "centre_eV": -2.81, "lower_mark_eV": -6.5, "upper_mark_eV": -0.6}}, "shares_within_0.3_eV_of_the_valence_band_top_percent": {"O 2p": 67, "Zn 3d": 16, "H 1s": 13, "P 3p": 1, "the rest": 3}, "shares_within_0.3_eV_of_the_conduction_band_bottom_percent": {"P 3p": 35, "H 1s": 12, "O 2p": 5, "the rest": 48}, "shares_of_the_highest_filled_state_percent": {"O 2p": 68, "Zn 3d": 18, "H 1s": 11, "P 3p": 1, "the rest": 3}, "shares_of_the_lowest_empty_state_percent": {"P 3p": 35, "H 1s": 11, "O 2p": 2, "the rest": 53}}, "structure": {"cell": {"a": 7.625, "b": 7.512, "c": 10.399, "beta": 105.15}, "sites": [["Zn", "4e", 0.1957, 0.0406, 0.1031], ["H", "4e", 0.1268, 0.6054, 0.1691], ["H", "4e", 0.1718, 0.0848, 0.4159], ["H", "4e", 0.1766, 0.6988, 0.4205], ["H", "4e", 0.3862, 0.6611, 0.4575], ["H", "4e", 0.4077, 0.1439, 0.8067], ["H", "4e", 0.3726, -0.0146, 0.6213], ["P", "4e", 0.0366, 0.1967, 0.34], ["P", "4e", 0.4704, 0.1306, 0.6911], ["O", "4e", 0.0348, 0.1332, 0.9196], ["O", "4e", 0.0626, 0.2197, 0.2011], ["O", "4e", 0.2798, 0.6635, 0.4933], ["O", "4e", 0.329, 0.5887, 0.7734], ["O", "4e", 0.417, 0.2016, 0.1075]], "relaxed_in": "r²SCAN", "starting_structure": "a measured one from the Crystallography Open Database"}, "ground_state": {"method": "r²SCAN", "program": "our DFT code", "energy_above_hull_meV_per_atom": 39, "magnetic_order": "none"}, "notes_on_the_results": {"notes": ["The rest of the states lies in shells that aren't named, such as most elements' outer s, or in no orbital, as between the atoms. At the conduction-band bottom it is so large that the named shells are a poor description. Most metals' empty p shells aren't projected on, so their neighbours' counts and shares take in part of that weight."]}, "run_times": {"this_property": ["Our DFT code, r²SCAN single point with density of states (56 atoms, 48 k-points, 384-point k-mesh for the density of states): 1.8 min on 16 vCPUs (AMD EPYC)."]}}